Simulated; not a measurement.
{"formula": "SmNiGe", "space_group": "Pnma", "property": "Bader charges", "method": {"name": "r²SCAN, with Bader's analysis of the density", "program": "our DFT code", "known_error": "In our tests on ten compounds of lanthanides with 4f in the core, our DFT code's charge on the lanthanide was 0.03 to 0.08 e higher than VASP's, and no other element's differed by more."}, "notes": ["A Bader charge is not an oxidation state: in a salt it's usually smaller, and in an alloy it also counts how the atoms share the space.", "Our own script averages the atoms' charges, and gives any maximum of the density on a bond between two like atoms of a non-metal or metalloid to those atoms.", "Electrons between the atoms, as in an electride, count as an atom's unless the density has a maximum there.", "The remaining notes are on the crystal's structure and ground state.", "A real form can lie above another if it is made at high pressure or temperature. DFT can also misrank two forms, as r²SCAN puts rutile above anatase, and hcp Co above bcc.", "Sm is calculated as trivalent, with its 4f electrons held in the core, so their moment and levels are left out. Its PAW file is pslibrary's, regenerated with an added f projector that was set by agreement with VASP."], "caution": "The crystal's structure or ground state is in some doubt; see the notes after the results.", "values": {"mean_charges_e": {"Sm": 1.49, "Ni": -0.59, "Ge": -0.89}, "mean_basin_volumes_Å3": {"Sm": 18.1, "Ni": 16.3, "Ge": 21.0}}, "structure": {"cell": {"a": 7.123, "b": 4.274, "c": 7.268}, "sites": [["Sm", "4c", 0.0109, 0.25, 0.2055], ["Ni", "4c", 0.3103, 0.25, 0.9187], ["Ge", "4c", 0.1949, 0.25, 0.589]], "relaxed_in": "r²SCAN", "starting_structure": "a calculated one from the Materials Project"}, "ground_state": {"method": "r²SCAN", "program": "our DFT code", "energy_above_hull_meV_per_atom": 13, "magnetic_order_without_4f_moments": "none"}, "notes_on_the_results": {"notes": ["The remaining notes are on the crystal's structure and ground state.", "The crystal lies 13 meV per atom above another structure of this formula, one from our own calculations in space group I4_1md."]}, "run_times": {"this_property": ["Our DFT code, r²SCAN single point with Bader charges (12 atoms, 400 k-points): 61 s on 4 vCPUs (Intel Xeon)."]}}